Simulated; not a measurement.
{"formula": "Mg2MoO4(SeO3)", "space_group": "P2_1", "property": "electronic permittivity and Born charges", "method": {"name": "HSE06 perturbation theory, with the ions held, on the structure from r²SCAN", "program": "dft", "known_error": "In our tests of HSE06 on 19 crystals without moments, the electronic permittivity was typically 2% from the measured one, and at worst 35% too low."}, "notes": ["The indices and the reflectance, at normal incidence, hold well below the gap and above the vibrations, and the polarisability is by Clausius and Mossotti's relation. A single permittivity is a mean over directions, and the single index and the reflectance follow from the mean electronic permittivity. The principal indices are listed lowest first, and the birefringence is their spread.", "Tensors have x along a and y in the plane of a and b, and a Born tensor is that of the atom at its site's listed position, with a row for each direction of the field. An element's sites are numbered in the structure's order.", "The structure's stability wasn't tested in HSE06.", "The remaining notes are on the crystal's structure and ground state.", "In a wide-gap oxide of Ti, V, Nb, Ta, Mo or W, the gap in r²SCAN is typically 0 to 15% below the measured edge of absorption, by our tests."], "values": {"electronic_permittivity": 2.97, "refractive_index": 1.72, "principal_refractive_indices": [1.717, 1.722, 1.732], "birefringence": 0.015, "reflectance_below_the_gap": 0.071, "electronic_polarisability_Å3_per_formula_unit": 14.4, "electronic_permittivity_tensor": [[2.97, 0, 0.02], [0, 2.97, 0], [0.02, 0, 2.98]], "born_charges_e": [{"site": "Mg1", "mean": 2.36, "tensor": [[2.28, 0.03, -0.13], [0.66, 2.41, -0.01], [0.16, -0.17, 2.38]]}, {"site": "Mg2", "mean": 2.34, "tensor": [[2.38, -0.02, -0.02], [-0.31, 2.01, 0], [-0.34, -0.41, 2.64]]}, {"site": "Mo", "mean": 4.15, "tensor": [[3.88, 0.03, -0.04], [0.22, 4.31, 0.02], [0.03, 0.11, 4.25]]}, {"site": "Se", "mean": 2.67, "tensor": [[2.95, -0.27, 0.17], [-0.11, 2.65, -0.63], [0.09, -0.63, 2.41]]}, {"site": "O1", "mean": -1.55, "tensor": [[-1.85, -0.47, 0.65], [-0.13, -1.18, -0.19], [0.29, 0, -1.61]]}, {"site": "O2", "mean": -1.6, "tensor": [[-1.56, -0.48, -0.04], [-0.49, -2.01, -0.02], [0.09, 0.43, -1.23]]}, {"site": "O3", "mean": -1.6, "tensor": [[-1.95, 0.99, 0.55], [1.13, -1.88, -0.29], [0.34, -0.19, -0.98]]}, {"site": "O4", "mean": -1.63, "tensor": [[-1.25, -0.89, -0.16], [-1.0, -2.7, -0.43], [-0.2, -0.42, -0.94]]}, {"site": "O5", "mean": -1.6, "tensor": [[-1.57, 0.53, -0.63], [0.57, -1.59, 0.63], [-0.17, 0.32, -1.63]]}, {"site": "O6", "mean": -1.94, "tensor": [[-2.09, -0.03, -1.36], [-0.02, -1.15, -0.1], [-1.27, -0.09, -2.57]]}, {"site": "O7", "mean": -1.61, "tensor": [[-1.22, 0.16, 1.0], [0.26, -0.88, -0.33], [0.98, -0.23, -2.72]]}]}, "structure": {"cell": {"a": 5.259, "b": 8.415, "c": 6.943, "beta": 97.98}, "sites": [["Mg", "2a", 0.0386, 0, 0.2677], ["Mg", "2a", 0.4356, 0.8242, 0.0109], ["Mo", "2a", 0.4168, 0.3283, 0.4861], ["Se", "2a", 0.0391, 0.1293, 0.8781], ["O", "2a", 0.1604, 0.6592, 0.949], ["O", "2a", 0.1888, 0.3107, 0.8736], ["O", "2a", 0.1999, 0.4781, 0.5301], ["O", "2a", 0.254, 0.1461, 0.4573], ["O", "2a", 0.2651, 0.0346, 0.0375], ["O", "2a", 0.3276, 0.8202, 0.3106], ["O", "2a", 0.4693, 0.8696, 0.7339]], "relaxed_in": "r²SCAN", "starting_structure": "a guess, made by putting other elements into another crystal's structure, and relaxing or resizing it with learned potentials"}, "ground_state": {"method": "r²SCAN", "program": "dft", "energy_above_hull_meV_per_atom": 5, "magnetic_order": "none"}, "run_times": {"this_property": ["HSE06 single point (22 atoms, 12 k-points): 19 s on 16 vCPUs (Intel Xeon).", "HSE06 DFPT permittivity and Born charges with their ground state (22 atoms, 12 k-points, further k-points of its own for the field's response): 78 s on 16 vCPUs (AMD EPYC).", "Together these used 26 vCPU-minutes."]}}